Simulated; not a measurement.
{"formula": "C18H14MnN8O4", "space_group": "P-1", "property": "refractive index and optical absorption", "method": {"name": "r²SCAN+rVV10 by independent particles, moved to HSE06's gap, without excitons, local fields, phonons or spin–orbit coupling", "program": "dft", "known_error": "We have no test on magnets, and in our tests on 54 other crystals with direct gaps over 1.2 eV, it missed the refractive index measured below the gap by 3% on average."}, "notes": ["In a magnet one shift for all transitions is crude, and those within an ion's own shell, which colour many such crystals, are missing. Local fields would lower the index and the absorption most for light polarised perpendicular to its chains.", "The onsets share the error of HSE06's gap. In our tests on eight chalcogenides of divalent manganese, HSE06 missed the measured gap by 0.3 eV on average, and was about 1 eV too narrow in the one oxide.", "Coordinates of k are in the reciprocal axes of the conventional cell.", "The remaining notes are on the crystal's structure and ground state.", "Without a U, the gap in r²SCAN+rVV10 of a compound with moments on an open d shell can be several times too narrow.", "r²SCAN+rVV10 can choose the wrong magnetic order, or give one to a crystal that really has none."], "caution": "The crystal's structure or ground state is in some doubt; see the notes after the results.", "structure": {"cell": {"a": 8.066, "b": 8.013, "c": 9.123, "alpha": 85.81, "beta": 70.74, "gamma": 68.36}, "sites": [["Mn", "1a", 0, 0, 0], ["C", "2i", 0.0981, 0.4925, 0.6945], ["C", "2i", 0.1852, 0.5665, 0.0523], ["C", "2i", 0.2358, 0.3187, 0.2315], ["C", "2i", 0.2649, 0.5279, 0.5831], ["C", "2i", 0.2849, 0.3921, 0.0843], ["C", "2i", 0.2858, 0.0853, 0.4144], ["C", "2i", 0.36, 0.1656, 0.2791], ["C", "2i", 0.4433, 0.298, 0.9575], ["C", "2i", 0.4471, 0.9106, 0.8007], ["O", "2i", 0.055, 0.0254, 0.2135], ["O", "2i", 0.0699, 0.3894, 0.3402], ["N", "2i", 0.1076, 0.7086, 0.0169], ["N", "2i", 0.2215, 0.0205, 0.5255], ["N", "2i", 0.2863, 0.9756, 0.8656], ["N", "2i", 0.4297, 0.7717, 0.1521], ["H", "2i", 0.0408, 0.9879, 0.6914], ["H", "2i", 0.0805, 0.5235, 0.8141], ["H", "2i", 0.1091, 0.3542, 0.6809], ["H", "2i", 0.1766, 0.9369, 0.214], ["H", "2i", 0.2552, 0.6646, 0.6015], ["H", "2i", 0.2763, 0.5078, 0.4627], ["H", "2i", 0.3925, 0.4332, 0.6026]], "relaxed_in": "r²SCAN+rVV10", "starting_structure": "a measured one from the Crystallography Open Database"}, "values": {"refractive_index_at_long_wavelengths": 1.7, "electronic_permittivity": 2.9, "refractive_index_at_589_nm": 1.75, "refractive_index_at_589_nm_by_polarisation": {"at 42° from a": 1.46, "at 51° from c": 1.85, "at 48° from b": 1.89}, "birefringence_at_long_wavelengths": 0.373, "birefringence_at_589_nm": 0.421, "abbe_number": 22, "onset_of_direct_absorption_at_1_per_μm_eV": 3.99, "onset_above_band_gap_eV": 0.35, "onset_of_direct_absorption_at_10_per_μm_eV": 4.55, "direct_absorption_at_589_nm_per_μm": 0, "efficiency_of_an_ideal_solar_cell_0.5_μm_thick_by_direct_absorption_percent": 0.1}, "ground_state": {"method": "r²SCAN+rVV10", "program": "dft", "energy_above_hull_meV_per_atom": 344, "magnetic_order": "ferromagnetic", "kind_of_order_is_decided_in_this_method": false}, "notes_on_the_results": {"notes": ["Every transition is moved up by 1.42 eV, which makes the least direct gap 3.88 eV, as in HSE06. The band gap in HSE06 is 3.64 eV, and without a phonon or the flip of a spin nothing is absorbed between the two.", "The transition across r²SCAN+rVV10's least direct gap, at the zone-boundary point k = (0.5, 0.5, 0.5), is forbidden or nearly so: its Kane energy 2|p|²/m is under 0.01 eV. The first transition at that point whose mean Kane energy is 1 eV or more lies 0.66 eV higher.", "Some polarisation reaches 1 per μm at 3.89 eV, and at 4.76 eV all of them do, a spread of 0.87 eV. The first polarisation lies at 53° from c and the last at 18° from a, 84° apart. In between, the strongest absorption falls back to 0.78 per μm, at 4.43 eV.", "Up to 11 eV, the mean ε₂, smoothed, has 5 peaks, of which the lowest in energy and the most prominent are 4.5 at 4.9 eV, 2.5 at 6.0 eV, 2.2 at 6.9 eV and 2.3 at 8.3 eV.", "The remaining notes are on the crystal's structure and ground state.", "Its volume ends 8% smaller than in the measured structure from which it began. The calculation leaves out thermal and zero-point expansion.", "The magnetic order is undecided, since the lowest states are too close to rank with confidence. The spins lie 8.0 Å or more apart and hardly couple, so they would be paramagnetic at all but the lowest temperatures.", "The gap depends on the order: in r²SCAN+rVV10 and on the same k-points, another state, with opposed spins and no net moment, has a gap that is 0.07 eV wider."]}, "run_times": {"this_property": ["HSE06 single point with band energies (45 atoms, 18 k-points, bands at 6 k-points, spin-polarised): 57 s on 32 vCPUs (AMD EPYC).", "r²SCAN+rVV10 single point with independent-particle optics, 2 runs (45 atoms, 100 k-points, spin-polarised): 1.9 min (1 k-point for the optics, 66 empty bands) and 47 min (124 empty bands) on 16 vCPUs (AMD EPYC).", "Together these used 14 vCPU-hours."]}}